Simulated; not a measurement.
{"formula": "InPS4", "space_group": "I-4", "property": "lattice thermal conductivity", "of": {"temperature_K": 600}, "method": {"name": "the phonons' Boltzmann equation with three-phonon, four-phonon and isotope scattering, and wave-like tunnelling between branches, on forces from r²SCAN", "program": "The DFT code, phono3py 4.13 and FourPhonon 1.3, with our own scripts for the force constants", "known_error": "In our test of r²SCAN near 300 K on 44 crystals that are bonded in three dimensions, it lay typically 13% above single crystals' measured values and 50% above polycrystals', and one in ten was off by a factor of 2."}, "notes": ["The conductivity is a mean over directions, for the perfect lattice as it is at 0 K, whether or not that survives to this temperature.", "The force constants were fitted to the forces in 244 randomly displaced supercells, with Born charges found by perturbation theory with r²SCAN.", "The strongest bonds set the cubic forces' share, which says little of a loosely held atom.", "The carriers' medians are weighted by the heat that each mode carries, and that of the free path needn't be the product of the other two. These medians follow whichever modes still carry the heat, so more scattering can raise them.", "Branches are counted from the lowest at each wavevector.", "The phonons' mesh has 2,366 wavevectors, and a listed mode's share of the heat is that of all its equivalent wavevectors together. The modes nearest Γ also stand for the longer waves that the mesh misses, so their shares, and those of the lowest frequencies, depend on the mesh. The four-phonon rates are sampled at random, so the lifetime and share of a mode that is scattered mostly that way can be far off.", "Tunnelling between branches is in the conductivity, and is left out of the shares of the heat and of the medians.", "The grains' walls are taken to scatter every phonon. The values by axis within one grain have the bulk crystal's tunnelling.", "Wavevectors q are in the reciprocal axes of the conventional cell.", "The remaining notes are on the crystal's structure and ground state.", "The gap in r²SCAN is typically 20 to 30% too narrow, by our tests."], "caution": "The crystal's structure or ground state is in some doubt; see the notes after the results.", "structure": {"cell": {"a": 5.757, "c": 9.043}, "sites": [["In", "2a", 0, 0, 0], ["P", "2c", 0, 0.5, 0.25], ["S", "8g", 0.1953, 0.2688, 0.3693]], "relaxed_in": "r²SCAN", "starting_structure": "a measured one from the Crystallography Open Database"}, "values": {"conductivity_W_per_m_K": 1.7, "conductivity_by_axis_W_per_m_K": {"a": 1.6, "b": 1.6, "c": 2.0}, "isotopically_pure_conductivity_W_per_m_K": 1.7, "conductivity_in_100_nm_grains_W_per_m_K": 1.3, "conductivity_by_axis_within_one_100_nm_grain_W_per_m_K": {"a": 1.2, "b": 1.2, "c": 1.5}, "frequency_below_which_heat_is_carried_in_100_nm_grains_cm-1": {"50%": 43, "90%": 67}, "percent_of_heat_by_the_lowest_three_branches_in_100_nm_grains": 94, "lattice_thermal_diffusivity_mm2_per_s": 1.1, "isochoric_heat_capacity_MJ_per_m3_K": 1.59, "heat_carriers": {"median_free_path_nm": 19, "median_speed_km_per_s": 2.0, "median_lifetime_ps": 8.6, "percent_of_heat_capacity_that_carries_half_the_heat": 1.3}, "frequency_below_which_heat_is_carried_cm-1": {"50%": 39, "90%": 63}, "percent_of_heat_by_frequency_cm-1": {"0 to 20": 21, "20 to 30": 15, "30 to 40": 16, "40 to 50": 19, "50 to 60": 16, "60 to 70": 6, "70 to 80": 2, "over 80": 5}, "percent_of_heat_by_branch": {"1": 39, "2": 29, "3": 28, "4": 0, "5": 0, "6": 1, "7 to 18": 3}, "modes_that_carry_the_most_heat": [{"branch": 3, "at": "q = (1/13, 0, 0)", "equivalent_wavevectors": 4, "frequency_cm-1": 16, "speed_km_per_s": 3.5, "lifetime_ps": 48, "percent_of_heat": 2.9}, {"branch": 1, "at": "q = (1/13, 0, 1/7)", "equivalent_wavevectors": 8, "frequency_cm-1": 11, "speed_km_per_s": 1.7, "lifetime_ps": 85, "percent_of_heat": 2.5}, {"branch": 2, "at": "q = (1/13, 0, 0)", "equivalent_wavevectors": 4, "frequency_cm-1": 12, "speed_km_per_s": 2.6, "lifetime_ps": 59, "percent_of_heat": 2.0}, {"branch": 3, "at": "q = (1/13, 0, 1/7)", "equivalent_wavevectors": 8, "frequency_cm-1": 27, "speed_km_per_s": 3.9, "lifetime_ps": 14, "percent_of_heat": 2.0}, {"branch": 3, "at": "q = (0, 0, 1/7)", "equivalent_wavevectors": 2, "frequency_cm-1": 18, "speed_km_per_s": 3.3, "lifetime_ps": 54, "percent_of_heat": 1.8}, {"branch": 3, "at": "q = (1/13, 1/13, 0)", "equivalent_wavevectors": 4, "frequency_cm-1": 20, "speed_km_per_s": 3.1, "lifetime_ps": 36, "percent_of_heat": 1.6}, {"branch": 2, "at": "q = (1/13, 0, 1/7)", "equivalent_wavevectors": 8, "frequency_cm-1": 17, "speed_km_per_s": 2.7, "lifetime_ps": 22, "percent_of_heat": 1.5}, {"branch": 2, "at": "q = (1/13, 1/13, 1/7)", "equivalent_wavevectors": 8, "frequency_cm-1": 20, "speed_km_per_s": 2.6, "lifetime_ps": 26, "percent_of_heat": 1.4}], "heat_capacity_weighted_anharmonic_linewidth_percent_of_frequency": 3.4, "that_linewidth_without_four_phonon_scattering_percent": 1.7, "cubic_forces_at_classical_thermal_displacements_percent_of_harmonic": 23, "four_phonon_percent_of_heat_carrying_phonons_scattering": 26, "tunnelling_percent_of_conductivity": 5}, "ground_state": {"method": "r²SCAN", "program": "dft", "energy_above_hull_meV_per_atom": 0, "magnetic_order": "none"}, "notes_on_the_results": {"notes": ["The conductivity would be 43% higher without four-phonon scattering, and 1% lower in the relaxation-time approximation.", "Our own correction for the longest sound waves, which phono3py's mesh samples poorly, gives 8% of the conductivity.", "Tunnelling isn't calculated again for the mean values without four-phonon scattering, with one isotope of each element and in grains, but is held at 0.09 W/(m K).", "By the fitted force constants, the lowest optical mode at Γ is 85 cm⁻¹, with 81% of its kinetic energy on S and 17% on In; and the lowest mode of the waves that double the cell, at q = (1/2, 0, 1/2), is 40 cm⁻¹, with 55% of its kinetic energy on In and 36% on S. Under 40 cm⁻¹ the fit can be off by tens of cm⁻¹, and can hide a weak instability.", "A separate calculation of its harmonic spectrum, by frozen waves, found no imaginary mode at its own wavevectors.", "The remaining notes are on the crystal's structure and ground state.", "Learned potentials relaxed some other structures of this formula and put them higher, and DFT didn't calculate them, so one may still be lower."]}, "run_times": {"this_property": ["Drawing of randomly displaced supercells: 1 s on 4 vCPUs (AMD EPYC).", "r²SCAN single point, 246 runs: from 5 s (18 atoms, 12 k-points) to 26 s (30 atoms, 12 k-points) on 4 vCPUs (AMD EPYC), summing to 55 min.", "r²SCAN single point, 2 runs (30 atoms, 16 k-points): 8 s each on 16 vCPUs (AMD EPYC).", "r²SCAN DFPT permittivity and Born charges with their ground state (6 atoms, 5×5×5 k-mesh, further k-points of its own for the field's response): 7 s on 16 vCPUs (Intel Xeon).", "phono3py and FourPhonon, phonon Boltzmann transport with three-phonon scattering and randomly sampled four-phonon processes, after a fit of force constants to given forces (6 atoms, 2,366 three-phonon q-points): 4.9 min on 16 vCPUs (Intel Xeon).", "Together these used 5.1 vCPU-hours."]}}